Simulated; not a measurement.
{"property": "binding energies and charge levels of a defect pair", "host": "3C-SiC", "formula": "SiC", "space_group": "F-43m", "defect": "B on a site of C next to B on a site of Si", "symbol": "B_C–B_Si", "method": "The defects' values and the gaps are calculated by DFT, and not measured. The main ones are the hybrid HSE06's, with r²SCAN's beside them where those were obtained. The program is the DFT code, a plane-wave PAW code, at 420 eV, with one mean-value k-point in each supercell. In every functional the cell is held at r²SCAN's lattice, and the host's sites and the distances between them are r²SCAN's. At each charge r²SCAN relaxed many starts in the small cell (sites, bonds made or broken, spins and random moves), and the best of those in the main cell. HSE06 then relaxed the best few at the charges that might be stable, with further starts where a carrier might settle on one atom. In the main cell the lowest states' energies add r²SCAN's change from that k-point to a 2×2×2 mesh. Charged cells have Kumagai and Oba's correction (Phys. Rev. B 89, 195205), by our own code, with the static permittivity. Band edges are the perfect crystal's in the same functional, a hybrid's from a coarse mesh plus r²SCAN's change to a fine one, and they aren't shifted to the measured gap. As a check of the size, r²SCAN's lowest structures were relaxed again in the large cell. There is no spin–orbit coupling, dispersion term or vibrational energy. Each run's spin is collinear and fixed. Open shells with no net spin were tried only on dangling bonds in a covalent crystal, or where some moments had turned over by themselves. Holes on separate anions were mostly tried only with parallel spins, so their net spin is undecided.", "known_error": "Against 60 measured levels of pairs, most of them in Si and none a deep one in an oxide, this method's HSE06 missed by 0.09 eV on average and by at most 0.42, so close levels or spins may be in the wrong order, and 14 of the 60 came out metastable or at or beyond a band's edge. Against 18 measured binding energies HSE06 missed by 0.21 eV on average and by at most 0.74, nearly always binding too strongly. Other functionals' values weren't checked against measurements. Levels in wide-gap oxides and nitrides are probably less sure, since they move with the share of exact exchange. The large cell moved about 95% of r²SCAN's levels and bindings by 0.09 eV or less, though it tends to move a layered host's further. Searching 61 defects again, with three times the random moves, found a lower state in HSE06 for 5 of them, by 0.2 to 0.5 eV, and at 7 of 183 stable charges.", "definitions": "The two parts are nearest neighbours of their kinds of site, and an interstitial lies beside its partner or on an atom beside it. A binding energy is the separate parts' energy less the pair's, so it's positive where they attract. At a fixed charge the parts share it in the cheapest way that their counted states allow, which may leave a hole (h⁺) or an electron (e⁻) to the crystal. At a given Fermi level each has its own stable charge, and electrons come and go at that level. A neutral defect is the lowest of its neutral state and its charged ones with their carriers given to the crystal, at the band's edge or self-trapped. Each charge has the lowest sites, shape and spin that were found for it, so a level may join states on unlike sites. Levels are thermodynamic. Stable charges, structures and unlabelled values are HSE06's. A level at or just beyond an edge is of a localised state, and may lie inside the real gap, above all where HSE06's is too narrow. Another functional's values are for the same charges, from its own valence band, and may lie outside its own gap. They're left out where no such state was obtained in it, or its lowest isn't counted. A state isn't counted if a carrier has over 30% of its weight spread on the far half of the atoms, so shallow, hydrogen-like levels are missing, and such a donor or acceptor shows as charged across the gap. Nor is one in which the host breaks down at an extreme charge, by joining its anions with more holes than the parts bring or by further atoms leaving their sites, though most that have a milder charge's shape do count, as do most pairs with v_O at +2. Such states weren't searched in full. A state's energy is its cell's less the perfect cell's, with its electrons exchanged at the valence band's top and no reservoir for its atoms. Its nearest atoms are in Å from its middle. An atom's moment is the spin in its share of the cell, which can be a neighbour's dangling bond's. A small v is a vacancy.", "notes_with_values_in_HSE06_unless_they_name_another_method": [], "band_gap_eV": {"HSE06": 2.23, "r2SCAN": 1.71}, "binding_energies": {"at_fixed_charge": [{"reaction": "B_C(+1) + B_Si(0) → B_C–B_Si(+1)", "binding_eV": {"HSE06": 1.63}}, {"reaction": "B_C(0) + B_Si(0) → B_C–B_Si(0)", "binding_eV": {"HSE06": 1.76}}, {"reaction": "B_C(0) + B_Si(-1) → B_C–B_Si(-1)", "binding_eV": {"HSE06": 0.64, "r2SCAN": 0.56, "r2SCAN_in_the_large_cell": 0.55}}, {"reaction": "B_C(-1) + B_Si(-1) → B_C–B_Si(-2)", "binding_eV": {"HSE06": -0.53, "r2SCAN": -0.52, "r2SCAN_in_the_large_cell": -0.52}}], "by_fermi_level_in_HSE06": [{"fermi_level": "the valence band's top", "reaction": "B_C(+1) + B_Si(0) → B_C–B_Si(+1)", "binding_eV": {"HSE06": 1.63}}, {"fermi_level": "mid-gap", "reaction": "B_C(-1) + B_Si(-1) → B_C–B_Si(0) + 2 e⁻", "binding_eV": {"HSE06": 0.6}}, {"fermi_level": "the conduction band's bottom", "reaction": "B_C(-1) + B_Si(-1) → B_C–B_Si(-2)", "binding_eV": {"HSE06": -0.53}}], "between_neutral_defects_in_HSE06": {"binding_eV": {"HSE06": 1.76}, "with_their_carriers_in_the_crystal": []}, "further_apart_in_r2SCAN": {"charge": -2, "about": "Some pairings beyond nearest neighbours, on the nearest pair's kinds of site, each relaxed once at its spin, with no search. A negative energy means that it's bound more strongly.", "pairings": [{"sites_apart_Å": 3.61, "energy_above_the_nearest_pair_eV": {"r2SCAN": -0.11}}]}}, "stable_charges_in_HSE06": [1, 0, -1, -2], "charge_transition_levels": [{"transition": "(+1/0)", "above_valence_band_eV": {"HSE06": 0.04, "r2SCAN": -0.08, "r2SCAN_in_the_large_cell": -0.05}, "below_conduction_band_in_HSE06_eV": 2.19}, {"transition": "(0/-1)", "above_valence_band_eV": {"HSE06": 1.52, "r2SCAN": 1.08, "r2SCAN_in_the_large_cell": 1.08}, "below_conduction_band_in_HSE06_eV": 0.71}, {"transition": "(-1/-2)", "above_valence_band_eV": {"HSE06": 1.84, "r2SCAN": 1.49, "r2SCAN_in_the_large_cell": 1.5}, "below_conduction_band_in_HSE06_eV": 0.39}], "parts_alone": {"B_C": {"stable_charges_in_HSE06": [1, 0, -1], "charge_transition_levels": [{"transition": "(+1/0)", "above_valence_band_eV": {"HSE06": 0.17, "r2SCAN": -0.01, "r2SCAN_in_the_large_cell": 0.03}, "below_conduction_band_in_HSE06_eV": 2.06}, {"transition": "(0/-1)", "above_valence_band_eV": {"HSE06": 0.67, "r2SCAN": 0.41, "r2SCAN_in_the_large_cell": 0.43}, "below_conduction_band_in_HSE06_eV": 1.56}]}, "B_Si": {"stable_charges_in_HSE06": [0, -1], "charge_transition_levels": [{"transition": "(0/-1)", "above_valence_band_eV": {"HSE06": 0.4}, "below_conduction_band_in_HSE06_eV": 1.83}], "levels_at_or_just_beyond_an_edge_in_HSE06": [{"transition": "(+1/0)", "above_valence_band_eV": {"HSE06": 0.01}, "below_conduction_band_in_HSE06_eV": 2.22}]}}, "states": [{"method": "HSE06, with r²SCAN's change to the finer mesh in its energy", "charge": 1, "stable_for_fermi_levels_eV": [0.0, 0.04], "net_spin_μB": 1, "structure": "One B lies 0.44 Å from a 4-fold site of Si, with 3 C at 1.63 to 1.64 Å. One B lies on a 4-fold site of C, with 3 Si at 1.93 to 1.99 Å. Those two atoms are 2.51 Å apart. Its largest moments, in μB, are 0.29 on B.", "energy_eV": {"HSE06": 579.184}, "of_which_Kumagai_Oba_correction_eV": 0.079, "nearest_atoms": ["B -0.74 0.70 0.74", "B 0.74 -0.70 -0.74", "C -1.49 -0.53 1.49", "C -1.48 1.46 -0.51", "C 0.51 1.46 1.48", "Si 1.77 0.56 -1.77", "Si 1.74 -1.81 0.57", "Si -0.57 -1.81 -1.74"]}, {"method": "HSE06, with r²SCAN's change to the finer mesh in its energy", "charge": 0, "stable_for_fermi_levels_eV": [0.04, 1.52], "net_spin_μB": 0, "structure": "One B lies on a 4-fold site of C, with 3 Si at 1.93 Å. One B lies 0.44 Å from a 4-fold site of Si, with 3 C at 1.64 Å. Those two atoms are 2.55 Å apart.", "energy_eV": {"HSE06": 579.225}, "of_which_Kumagai_Oba_correction_eV": 0, "nearest_atoms": ["B 0.74 0.74 0.73", "B -0.74 -0.74 -0.73", "C -1.49 -1.49 0.51", "C -1.49 0.51 -1.49", "C 0.51 -1.49 -1.49", "Si -0.56 1.74 1.74", "Si 1.74 -0.56 1.74", "Si 1.74 1.74 -0.56"]}, {"method": "HSE06, with r²SCAN's change to the finer mesh in its energy", "charge": -1, "stable_for_fermi_levels_eV": [1.52, 1.84], "net_spin_μB": 1, "structure": "One B lies on a 4-fold site of C, with 3 Si at 1.93 Å and 1 B at 2.06 Å. One B lies on a 4-fold site of Si, with 3 C at 1.69 to 1.70 Å and 1 B at 2.06 Å. Those two atoms are 2.06 Å apart. Its largest moments, in μB, are 0.38 on B and 0.22 on B.", "energy_eV": {"HSE06": 580.746}, "of_which_Kumagai_Oba_correction_eV": 0.201, "nearest_atoms": ["B 0.59 0.59 0.59", "B -0.59 -0.59 -0.59", "C -1.48 -1.48 0.55", "C -1.48 0.55 -1.48", "C 0.55 -1.48 -1.48", "Si -0.50 1.72 1.72", "Si 1.72 -0.50 1.72", "Si 1.72 1.72 -0.49"]}, {"method": "HSE06, with r²SCAN's change to the finer mesh in its energy", "charge": -2, "stable_for_fermi_levels_eV": [1.84, 2.23], "net_spin_μB": 0, "structure": "One B lies on a 4-fold site of C, with 1 B at 1.77 Å and 3 Si at 1.92 Å. One B lies on a 4-fold site of Si, with 1 B at 1.77 Å and 3 C at 1.77 Å. Those two atoms are 1.77 Å apart.", "energy_eV": {"HSE06": 582.582}, "of_which_Kumagai_Oba_correction_eV": 0.704, "nearest_atoms": ["B 0.51 0.51 0.51", "B -0.51 -0.51 -0.51", "C -1.52 0.54 -1.52", "C 0.54 -1.52 -1.52", "C -1.52 -1.52 0.54", "Si 1.68 -0.47 1.68", "Si -0.47 1.68 1.68", "Si 1.68 1.68 -0.47"]}], "search": {"charges_tried": [-4, -3, -2, -1, 0, 1, 2], "r2SCAN_relaxations_in_the_small_cell": 252, "r2SCAN_relaxations_in_the_main_cell": 16, "HSE06_relaxations": 8}, "host_crystal": {"lattice": "relaxed in r²SCAN", "primitive_cell_Å": ["2.1781 -2.1781 0.0000", "-2.1781 0.0000 -2.1781", "2.1781 2.1781 0.0000"], "atoms_Å": ["Si 0.0000 0.0000 0.0000", "C 1.0891 -1.0891 -1.0891"], "static_permittivity_in_r2SCAN_xx_yy_zz": [9.8, 9.8, 9.8], "supercells": {"small": {"atoms": 90, "nearest_image_Å": 10.2}, "main": {"atoms": 216, "nearest_image_Å": 13.1, "matrix": [[-3, 0, 3], [-3, 0, -3], [-3, -6, -3]], "k_point": [0.23, -0.23, -0.25]}, "large": {"atoms": 512, "nearest_image_Å": 17.4}}}, "run_times": ["search of many r²SCAN relaxations, four at a time, in the small cell, 11 runs (90 atoms): 375 to 1,039 s each on 16 vCPUs (AMD EPYC).", "r²SCAN relaxation, in the main cell, 18 runs: 47 to 179 s each on 8 vCPUs (AMD EPYC, Intel Xeon).", "HSE06 band edges, in the primitive cell (2 atoms): 6 s on 32 vCPUs (AMD EPYC).", "r²SCAN band edges, in the primitive cell, 2 runs (2 atoms): 4 to 17 s each on 32 vCPUs (AMD EPYC).", "HSE06 relaxation, in the main cell, 9 runs: 5 to 16 s each on one H100.", "r²SCAN single point, in the main cell on 2×2×2 k-points, 12 runs: 54 to 144 s each on 16 vCPUs (AMD EPYC).", "r²SCAN single point, in the main cell, 4 runs: 30 to 73 s each on 8 vCPUs (AMD EPYC).", "r²SCAN relaxation, in the large cell, 5 runs: 6 to 10 s each on one H100."]}